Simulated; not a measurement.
{"formula": "Cs4KCuSb2", "space_group": "R-3m", "property": "orbital make-up of the electronic states", "method": {"name": "r²SCAN+rVV10, with Löwdin's projections of the states", "program": "our DFT code", "known_error": "In our tests on 61 crystals, our DFT code and VASP agreed within 0.05 eV on a centre and 1 point on a share nine times in ten, but another choice of orbitals often changes a share by 10 to 60% of itself, and typically moves a centre by 0.1 eV, or by 0.3 for an early metal's d and 0.7 for a metal's p."}, "notes": ["Our DFT code projects the states on free atoms' orbitals, made orthogonal by Löwdin's method, and our own script averages over energy, so counts and shares are approximate.", "A shell's centre is the mean energy of the middle 80% of its filled states, over all its element's atoms, and its marks are the means around their 10% and 90% points. Its count includes its share of the bonds, so a formally empty shell has one too.", "The shares of the highest filled and the lowest empty state are means over any states that are degenerate with them. Those within 0.3 eV can differ, since a flatter band nearby can outweigh that state.", "The empty d shell of Cs isn't projected on, so the other atoms' shares take in part of that weight.", "These states are calculated without spin–orbit coupling, which would split Cs 5p and Sb 5p.", "The remaining notes are on the crystal's structure and ground state.", "Without spin–orbit coupling, a narrow gap in r²SCAN+rVV10 of a compound of Sb, Te, Hg or Tl can be too wide as well as too narrow."], "caution": "Some of these results are doubtful; see the notes after them.", "structure": {"cell": {"a": 6.358, "c": 28.998}, "sites": [["Cs", "6c", 0, 0, 0.1424], ["Cs", "6c", 0, 0, 0.2845], ["K", "3a", 0, 0, 0], ["Cu", "3b", 0, 0, 0.5], ["Sb", "6c", 0, 0, 0.4144]], "relaxed_in": "r²SCAN+rVV10", "starting_structure": "a calculated one from the Open Quantum Materials Database"}, "values": {"filled_shells": {"Cs 5p": {"electrons_per_atom": 6.0, "centre_eV": -9.87, "lower_mark_eV": -10.5, "upper_mark_eV": -9.5}, "K 3p": {"electrons_per_atom": 6.0, "centre_eV": -16.26, "lower_mark_eV": -16.3, "upper_mark_eV": -16.2}, "Cu 3d": {"electrons_per_atom": 9.8, "centre_eV": -1.96, "lower_mark_eV": -2.4, "upper_mark_eV": -1.4}, "Sb 5s": {"electrons_per_atom": 1.8, "centre_eV": -7.82, "lower_mark_eV": -8.9, "upper_mark_eV": -6.8}, "Sb 5p": {"electrons_per_atom": 4.7, "centre_eV": -0.91, "lower_mark_eV": -2.5, "upper_mark_eV": -0.2}}, "shares_within_0.3_eV_of_the_valence_band_top_percent": {"Sb 5p": 74, "Cu 3d": 13, "the rest": 13}, "shares_within_0.3_eV_of_the_conduction_band_bottom_percent": {"Sb 5s": 21, "Sb 5p": 5, "Cu 3d": 2, "the rest": 71}, "shares_of_the_highest_filled_state_percent": {"Sb 5p": 80, "Cu 3d": 12, "the rest": 8}, "shares_of_the_lowest_empty_state_percent": {"Sb 5s": 25, "Cu 3d": 3, "the rest": 72}}, "ground_state": {"method": "r²SCAN+rVV10", "program": "our DFT code", "energy_above_hull_meV_per_atom": 58, "magnetic_order": "none"}, "notes_on_the_results": {"notes": ["Energies are from the valence-band top, and states are counted down to −12 eV, or −17 for Cs 5p, K 3p, Sb 5s and Sb 5p. A shell may have gaps between its marks, so its centre is a mean and needn't be a level. Weight in a distant band can pull a mark far out, and the centre too.", "The highest energy at which Cs 5p holds most of the states is −9.45 eV, and the next band begins 1.15 eV above that. The highest energy at which K 3p holds most of the states is −16.20 eV, and the next band begins 5.55 eV above that.", "The rest of the states lies in shells that aren't named, such as most elements' outer s, or in no orbital, as between the atoms. At the conduction-band bottom it is so large that the named shells are a poor description. Most metals' empty p shells aren't projected on, so their neighbours' counts and shares take in part of that weight."]}, "run_times": {"this_property": ["Our DFT code, r²SCAN+rVV10 single point with density of states (8 atoms, 5×5×5 k-mesh, 10×10×10 k-mesh for the density of states): 13 s on 16 vCPUs (AMD EPYC)."]}}